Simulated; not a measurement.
{"property": "hyperfine couplings of a paramagnetic defect, as ESR and ENDOR would see them", "host": "α-Al₂O₃", "formula": "Al2O3", "defect": "C on a site of Al", "symbol": "C_Al", "charge": 0, "spin_S": "1/2", "method": "Every coupling is calculated by DFT, and not measured, in the plane-wave PAW program VASP 6.6.1 (a patched build), with the tensors as in Szász, Hornos, Marsman and Gali (Phys. Rev. B 88, 075202). Each is under its method's name: the screened hybrid HSE06; DD-PBE0, an unscreened hybrid with a share of 1/ε∞ = 0.322 of exact exchange (with ε∞ from r²SCAN in our DFT code); the meta-GGA r²SCAN; or the GGA PBEsol. With less exact exchange a trapped carrier tends to spread further. The cell has 190 sites, on r²SCAN's lattice from our DFT code, with the Γ point alone, a cutoff of 400 eV and the PAW files Al_GW, C and O. The starting structure and the spin came from an earlier search over sites, shapes and spins, in r²SCAN and HSE06 in our DFT code. HSE06 relaxed it at that spin, aiming at forces under 0.05 eV/Å. Each method was then made self-consistent at that one structure and spin, from HSE06's orbitals. The contact term includes VASP's perturbative term for the core's polarisation at C and O, which VASP finds with a GGA's potential in every method. It leaves out the frozen core's polarisation at Al. The calculation is scalar-relativistic, with no spin–orbit coupling, and so has no g shift and no orbital term. It has no vibrations either. Nuclear spins, moments and abundances are from EasySpin's table, after Stone (IAEA INDC(NDS)-0658 and 0650).", "lab_check": "For nuclei other than transition-metal guests' own, the method passed its check against 73 measured couplings of 45 centres: HSE06's median error in a coupling's size was 7%, with 65 within 30%. DD-PBE0's was 7%, r²SCAN's 10% and PBEsol's 19%. HSE06's median error in 16 measured quadrupole couplings' sizes was 8%, and 58 of 71 centres had the point group of their source's model. Signs weren't checked, and many of the measured values were read from abstracts or from others' tables. Another 8 measured centres have no finished calculation.", "known_error": "In tests in HSE06 on a few centres, the largest coupling of the atom with the most spin changed by up to 7% in a cell twice as large (5 centres, in SiC, AlN, Si₃N₄ and HfO₂), by up to 3% with a higher cutoff and finer grids (9 centres), and by under 1% when relaxed further (10). In the first two of those tests, weaker couplings changed by up to 11% and 6%. All of those were at the Γ point. For five more centres in smaller cells of InGaZnO₄, In₂O₃ and ZnO, three of them at a mean-value point, the higher cutoff and finer grids changed none by over 4%. In narrower gaps the spin reaches further, and the errors are larger: for Se⁺ in Si, in PBEsol, 512 sites on a mesh changed the nearest Si's coupling by about 20%, and a weaker one by over a factor of two. Each PAW file was tested on a few small radicals or free ions, against all-electron X2C in PySCF in the same functional, with the coupling's operator by our own code. Each isotope below has VASP's error in a for the worst test with s-like spin, and for the worst with pure p or d spin, whose a comes from polarisation alone, where there was such a test. Those errors are percentages of the all-electron HSE06 value, and a positive one lies on the side away from zero. With p or d spin, much of r²SCAN's and PBEsol's difference from HSE06 in a is this error in the core's treatment, so b and the atoms' spins compare the functionals more fairly. The field gradients weren't tested in that way. Quadrupole couplings of B, Zn, Ga, Ge and In may be somewhat off. Searching 61 defects again, with three times the random moves, found a lower state at 7 of their 183 stable charges (4%).", "definitions": "Couplings are for H = S·A·I, with the state's whole spin S, and include the sign of the isotope's magnetic moment. The isotropic part a is the contact term. The axial part b is half of the dipolar principal value of largest size, so an axial tensor has a + 2b along its axis and a − b across it. At g = 2, 28.0 MHz splits a line by 1 mT. Vzz is the electric field gradient's principal value of largest size, and η is |Vxx − Vyy|/|Vzz|. In the methods other than HSE06, b and Vzz are from the principal values whose axes lie nearest to HSE06's. An atom's spin is the net spin, in electrons, of all the space that is nearer to it than to any other atom, so a vacancy's is shared among its neighbours. The parts by angular momentum are those within its PAW sphere, which misses much of a diffuse orbital and can take in some of a neighbour's. Places are in Å from the defect's middle. They and the axes are in the Cartesian frame of the primitive cell below. A small v is a vacancy.", "notes": ["The quadrupole coupling of Al may be somewhat too small, through its PAW file."], "structure_in_HSE06": {"in_words": "One C lies 0.67 Å from a 6-fold site of Al, with 3 O at 1.40 Å.", "atoms_as_element_x_y_z_spin": ["C 0.00 0.00 0.00 0.71", "O 0.63 1.22 0.26 0.06", "O -1.37 -0.06 0.26 0.06", "O 0.74 -1.16 0.26 0.06"]}, "spin_on_all_atoms_by_element": {"HSE06": {"Al": 0.04, "C": 0.71, "O": 0.24}, "DD-PBE0": {"Al": 0.04, "C": 0.72, "O": 0.24}, "r²SCAN": {"Al": 0.04, "C": 0.72, "O": 0.23}, "PBEsol": {"Al": 0.05, "C": 0.67, "O": 0.28}}, "isotopes": {"¹³C": {"I": "1/2", "γ/2π_MHz/T": 10.708, "natural_abundance_percent": 1.07, "tests_on_radicals": {"with s-like spin": {"all_electron_a_in_HSE06_MHz": 288, "VASP's_error_percent": {"HSE06": 1, "r²SCAN": 9, "PBEsol": 5}}, "with pure p spin": {"all_electron_a_in_HSE06_MHz": 83.2, "VASP's_error_percent": {"HSE06": 5, "r²SCAN": 40, "PBEsol": 19}}, "VASP's_error_in_b_in_HSE06_percent": 3}}, "¹⁷O": {"I": "5/2", "γ/2π_MHz/T": -5.774, "Q_barn": -0.0256, "natural_abundance_percent": 0.038, "tests_on_radicals": {"with s-like spin": {"all_electron_a_in_HSE06_MHz": -275, "VASP's_error_percent": {"HSE06": 3, "r²SCAN": 15, "PBEsol": 6}}, "with pure p spin": {"all_electron_a_in_HSE06_MHz": -58.8, "VASP's_error_percent": {"HSE06": 5, "r²SCAN": 69, "PBEsol": 19}}, "VASP's_error_in_b_in_HSE06_percent": 2}}, "²⁷Al": {"I": "5/2", "γ/2π_MHz/T": 11.103, "Q_barn": 0.1466, "natural_abundance_percent": 100.0, "tests_on_radicals": {"with s-like spin": {"all_electron_a_in_HSE06_MHz": 640, "VASP's_error_percent": {"HSE06": -1, "r²SCAN": -5, "PBEsol": 0}}, "with pure p spin": {"all_electron_a_in_HSE06_MHz": -118, "VASP's_error_percent": {"HSE06": 4, "r²SCAN": 11, "PBEsol": -4}}, "VASP's_error_in_b_in_HSE06_percent": 0}}}, "about_the_shells": "No symmetry was imposed on the runs. The approximate point group has those of the crystal's operations that keep the nearby atoms within 0.07 Å (0.2 Å in a flexible network, if its bonds match), and the main spins and their couplings within 15%, in HSE06 or on a mesh if one was run. Spins and tensors are averaged over it, since the supercell and its k-point often have less symmetry than the defect. Where they split like nuclei by more than that, the group found is too low. A shell is the nuclei of one element that lie about as far from the defect's middle and whose principal values match within about 5% of the largest, by symmetry or by chance. Its values are their mean, and its place, neighbours and axis are those of one of them. Only the defect's own atoms, those with the most spin and the most strongly coupled are given, and none that lies nearly as close to the defect's image in the next cell. The values are for one frozen structure, whose spin can be gathered on fewer atoms than ESR finds. A real centre that hops or tunnels between like distortions shows their average, and one on another of the host's sites may differ.", "approximate_point_group": "C3", "shells": [{"nucleus": "¹³C", "count": 1, "role": "the defect's own and the one with the most spin in HSE06", "place_Å": "0.00 0.00 0.00", "neighbours": "3 O at 1.40 Å", "spin_on_each_atom": {"HSE06": 0.714, "DD-PBE0": 0.724, "r²SCAN": 0.722, "PBEsol": 0.666}, "spin_in_its_sphere_in_HSE06": {"s": 0.084, "p": 0.412}, "isotropic_a_MHz": {"HSE06": 546, "DD-PBE0": 557, "r²SCAN": 604, "PBEsol": 492}, "core's_part_of_a_in_HSE06_MHz": -86.7, "axial_b_MHz": {"HSE06": 82.0, "DD-PBE0": 83.1, "r²SCAN": 85.0, "PBEsol": 75.7}, "principal_values_in_HSE06_MHz": [710, 464, 464], "axis_of_b_in_HSE06": "0.00 0.00 1.00"}, {"nucleus": "¹⁷O", "count": 3, "place_Å": "0.74 -1.16 0.26", "from_the_nearest_atom_with_the_most_spin_Å": 1.4, "neighbours": "1 C at 1.40 Å and 3 Al at 1.95 to 2.19 Å", "spin_on_each_atom": {"HSE06": 0.06, "DD-PBE0": 0.058, "r²SCAN": 0.056, "PBEsol": 0.066}, "spin_in_its_sphere_in_HSE06": {"s": 0.003, "p": 0.033}, "isotropic_a_MHz": {"HSE06": -34.3, "DD-PBE0": -34.4, "r²SCAN": -41.2, "PBEsol": -31.3}, "core's_part_of_a_in_HSE06_MHz": 6.19, "axial_b_MHz": {"HSE06": -11.8, "DD-PBE0": -11.9, "r²SCAN": -11.8, "PBEsol": -11.5}, "principal_values_in_HSE06_MHz": [-57.9, -23.9, -21.1], "axis_of_b_in_HSE06": "0.16 -0.17 0.97", "quadrupole_coupling_eQVzz/h_MHz": {"HSE06": -9.26, "DD-PBE0": -9.34, "r²SCAN": -9.24, "PBEsol": -8.72}, "η_in_HSE06": 0.23}, {"nucleus": "²⁷Al", "count": 3, "place_Å": "-2.38 -1.41 1.54", "from_the_nearest_atom_with_the_most_spin_Å": 3.17, "neighbours": "6 O at 1.83 to 2.12 Å", "spin_on_each_atom": {"HSE06": 0.006, "DD-PBE0": 0.006, "r²SCAN": 0.007, "PBEsol": 0.008}, "spin_in_its_sphere_in_HSE06": {"s": 0.002, "p": 0.002, "d": 0.001}, "isotropic_a_MHz": {"HSE06": 13.7, "DD-PBE0": 12.6, "r²SCAN": 14.7, "PBEsol": 19.6}, "axial_b_MHz": {"HSE06": 1.45, "DD-PBE0": 1.41, "r²SCAN": 1.47, "PBEsol": 1.62}, "principal_values_in_HSE06_MHz": [16.6, 12.3, 12.2], "axis_of_b_in_HSE06": "0.55 0.66 -0.52", "quadrupole_coupling_eQVzz/h_MHz": {"HSE06": 4.93, "DD-PBE0": 4.97, "r²SCAN": 4.74, "PBEsol": 4.76}, "η_in_HSE06": 0.45}, {"nucleus": "²⁷Al", "count": 3, "place_Å": "-0.06 2.68 -1.22", "from_the_nearest_atom_with_the_most_spin_Å": 2.95, "neighbours": "6 O at 1.76 to 2.19 Å", "spin_on_each_atom": {"HSE06": 0.003, "DD-PBE0": 0.003, "r²SCAN": 0.003, "PBEsol": 0.004}, "spin_in_its_sphere_in_HSE06": {"s": 0.001, "p": 0.001}, "isotropic_a_MHz": {"HSE06": 8.4, "DD-PBE0": 7.85, "r²SCAN": 8.95, "PBEsol": 11.3}, "axial_b_MHz": {"HSE06": 1.21, "DD-PBE0": 1.19, "r²SCAN": 1.22, "PBEsol": 1.32}, "principal_values_in_HSE06_MHz": [10.8, 7.38, 7.01], "axis_of_b_in_HSE06": "-0.20 0.86 -0.47", "quadrupole_coupling_eQVzz/h_MHz": {"HSE06": -8.18, "DD-PBE0": -8.25, "r²SCAN": -7.87, "PBEsol": -7.89}, "η_in_HSE06": 0.95}, {"nucleus": "¹⁷O", "count": 3, "place_Å": "-0.77 1.36 -2.12", "from_the_nearest_atom_with_the_most_spin_Å": 2.63, "neighbours": "3 Al at 1.76 to 1.86 Å", "spin_on_each_atom": {"HSE06": 0.014, "DD-PBE0": 0.014, "r²SCAN": 0.014, "PBEsol": 0.017}, "spin_in_its_sphere_in_HSE06": {"s": 0.001, "p": 0.008}, "isotropic_a_MHz": {"HSE06": -5.38, "DD-PBE0": -5.52, "r²SCAN": -6.32, "PBEsol": -4.6}, "core's_part_of_a_in_HSE06_MHz": 1.37, "axial_b_MHz": {"HSE06": -2.32, "DD-PBE0": -2.31, "r²SCAN": -2.51, "PBEsol": -2.47}, "principal_values_in_HSE06_MHz": [-10.0, -3.07, -3.04], "axis_of_b_in_HSE06": "0.24 -0.69 0.69", "quadrupole_coupling_eQVzz/h_MHz": {"HSE06": 3.38, "DD-PBE0": 3.4, "r²SCAN": 3.23, "PBEsol": 3.13}, "η_in_HSE06": 0.52}, {"nucleus": "¹⁷O", "count": 3, "place_Å": "1.44 -2.73 2.32", "from_the_nearest_atom_with_the_most_spin_Å": 3.86, "neighbours": "4 Al at 1.85 to 2.00 Å", "spin_on_each_atom": {"HSE06": 0.005, "DD-PBE0": 0.004, "r²SCAN": 0.005, "PBEsol": 0.006}, "spin_in_its_sphere_in_HSE06": {"s": 0.001, "p": 0.003}, "isotropic_a_MHz": {"HSE06": -6.63, "DD-PBE0": -6.25, "r²SCAN": -7.34, "PBEsol": -8.73}, "core's_part_of_a_in_HSE06_MHz": 0.4, "axial_b_MHz": {"HSE06": -0.77, "DD-PBE0": -0.75, "r²SCAN": -0.81, "PBEsol": -0.86}, "principal_values_in_HSE06_MHz": [-8.17, -5.88, -5.85], "axis_of_b_in_HSE06": "0.29 -0.67 0.69", "quadrupole_coupling_eQVzz/h_MHz": {"HSE06": 2.64, "DD-PBE0": 2.64, "r²SCAN": 2.54, "PBEsol": 2.48}, "η_in_HSE06": 0.57}, {"nucleus": "²⁷Al", "count": 3, "place_Å": "-0.04 -2.76 1.06", "from_the_nearest_atom_with_the_most_spin_Å": 2.95, "neighbours": "6 O at 1.83 to 1.97 Å", "spin_on_each_atom": {"HSE06": 0.003, "DD-PBE0": 0.003, "r²SCAN": 0.003, "PBEsol": 0.004}, "spin_in_its_sphere_in_HSE06": {"s": 0.001, "p": 0.001, "d": 0.001}, "isotropic_a_MHz": {"HSE06": 5.98, "DD-PBE0": 5.61, "r²SCAN": 6.18, "PBEsol": 7.68}, "axial_b_MHz": {"HSE06": 0.97, "DD-PBE0": 0.96, "r²SCAN": 0.96, "PBEsol": 0.99}, "principal_values_in_HSE06_MHz": [7.93, 5.22, 4.8], "axis_of_b_in_HSE06": "0.35 0.91 -0.23", "quadrupole_coupling_eQVzz/h_MHz": {"HSE06": 5.59, "DD-PBE0": 5.62, "r²SCAN": 5.39, "PBEsol": 5.47}, "η_in_HSE06": 0.46}, {"nucleus": "²⁷Al", "count": 3, "place_Å": "2.37 -4.12 3.18", "from_the_nearest_atom_with_the_most_spin_Å": 5.72, "neighbours": "6 O at 1.86 to 1.96 Å", "spin_on_each_atom": {"HSE06": 0.001, "DD-PBE0": 0.001, "r²SCAN": 0.001, "PBEsol": 0.001}, "isotropic_a_MHz": {"HSE06": 2.08, "DD-PBE0": 1.84, "r²SCAN": 2.36, "PBEsol": 3.43}, "axial_b_MHz": {"HSE06": 0.21, "DD-PBE0": 0.2, "r²SCAN": 0.22, "PBEsol": 0.25}, "principal_values_in_HSE06_MHz": [2.5, 1.87, 1.86], "axis_of_b_in_HSE06": "-0.49 0.73 -0.47", "quadrupole_coupling_eQVzz/h_MHz": {"HSE06": 1.85, "DD-PBE0": 1.88, "r²SCAN": 1.75, "PBEsol": 1.74}, "η_in_HSE06": 0.7}], "agreement_between_methods": {"about": "Each is against HSE06. The overlap is 1 − Σ|s − s′|/Σ(|s| + |s′|) over all atoms, and is 1 where their spins are the same. The counts and the mean are over the shells above that have a principal value of 5 MHz or more in HSE06, and the mean is of the changes' sizes, in the principal value whose axis lies nearest to that of HSE06's largest.", "DD-PBE0": {"overlap_of_the_atoms'_spins": 0.99, "shells_with_the_same_sign_of_a": "7 of 7", "same_strongest_shell": true, "mean_change_in_the_largest_principal_value_percent": 4}, "r²SCAN": {"overlap_of_the_atoms'_spins": 0.99, "shells_with_the_same_sign_of_a": "7 of 7", "same_strongest_shell": true, "mean_change_in_the_largest_principal_value_percent": 8}, "PBEsol": {"overlap_of_the_atoms'_spins": 0.95, "shells_with_the_same_sign_of_a": "7 of 7", "same_strongest_shell": true, "mean_change_in_the_largest_principal_value_percent": 20}}, "host_crystal": {"space_group": "R-3c", "primitive_cell_Å": ["-4.7596 0.0000 0.0000", "2.3798 -4.1219 0.0000", "-2.3798 1.3740 4.3321"], "supercell_matrix": [[-2, -3, -1], [0, 2, -1], [3, 0, -1]], "nearest_image_Å": 12.7}, "run_times": ["a rough start in PBEsol or PBEsol+U, an HSE06 relaxation, and the couplings in HSE06 and then in the three other methods, in VASP (190 atoms): 5,317 s on 16 vCPUs (AMD EPYC)."]}